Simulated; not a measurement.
{"material": "amorphous SiO₂/largely crystalline HfO₂ with an oxide layer of 75% Ge and 25% Nb", "family": "dipole layers between amorphous silica and largely crystalline hafnia", "design": {"dopant": "Nb", "codopant": "Ge", "share": 75}, "added_cations_1e14_per_cm2": {"Ge": 5.44, "Nb": 1.81}, "method": "Learned potentials made this structure. NEP89 quenched the two films, and PET-MAD relaxed them, and then, with every mass set to 25 u, melted the middle of the stack at 5000 K, held it at 3200 K for 4.5 ps, cooled it to 1400 K in 9 ps and then to 100 K, and relaxed it. r²SCAN at 500 eV (PAW, Γ point, dipole correction) then relaxed it for up to 12 steps, towards 0.12 eV/Å. Atoms tagged 0 stayed where the potentials put them, and those tagged 2 moved as one body. The undoped stacks' and crystalline oxides' values were calculated beforehand in the DFT code, with the same PAW files. A threshold shift is the vacuum step of a blank, which is the same stack with a layer of HfO₂, less this stack's.", "check_against_measurements": "This method missed its check: for six elements, differences between mean shifts were 0.32 V off, where 0.25 was allowed and predicting no change gives 0.44. That supports a large change's direction, and not its size. The other quantities are unchecked. No measured shift was compared for Ge. No measured shift was compared for Nb.", "limits": "There is no silicon channel, gate metal or fixed charge, and the layer was put at the interface by hand. The potentials have no explicit long-range electrostatics. PET-MAD's energies favour large dipoles more than r²SCAN's do, so it probably exaggerates differences between layers. The slab's free faces can set its gap. The melt's height is fixed by an assumed volume for each oxide, which the added thickness mostly repeats.", "note": "This is one small glass. Its step scatters from glass to glass by 0.6 to 1.2 V, depending on the layer, so only the mean of many is a prediction. A state's shares are as the DFT code divides it among the atoms, and another division would give other shares.", "zero_of_the_shifts": "The blank only adds HfO₂ to HfO₂, which should shift nothing, yet its vacuum step lies 0.26 ± 0.05 V from that of the stack with no layer, for an unknown cause. So the zero of these shifts is unsure by about that much, and those from the blank were mostly more negative than the measured ones. This layer's mean shift is negative from the blank and positive from the stack with no layer, so the calculation doesn't show which way it moves a threshold.", "threshold_shift_of_all_cells_V": {"mean": -0.084, "standard_error": 0.078, "cells": 128, "mean_from_the_stack_with_no_layer": 0.18}, "r2SCAN": {"vacuum_step_hafnia_less_silica_eV": -1.356, "slab_gap_eV": 3.277, "highest_filled_state_shares": {"O": 0.95, "Si": 0.0, "Hf": 0.05, "Ge": 0.0, "Nb": 0.0}, "lowest_empty_state_shares": {"O": 0.33, "Si": 0.02, "Hf": 0.03, "Ge": 0.02, "Nb": 0.61}, "threshold_shift_V": -0.058, "largest_force_left_eV_per_angstrom": 0.074, "dopants": {"Ge": {"effective_coordination_number": 4.29, "oxygen_bond_angstrom": 1.776, "share_of_its_oxygens_on_Si": 0.09, "share_of_its_oxygens_on_Hf": 0.83}, "Nb": {"effective_coordination_number": 4.77, "oxygen_bond_angstrom": 1.918, "share_of_its_oxygens_on_Si": 0.4, "share_of_its_oxygens_on_Hf": 0.6}}, "Si_O_Si_bridges": 43, "oxygens_on_one_Si": 10, "O_O_bonds": 0}, "structure_from_the_learned_potentials": {"cell_angstrom": [10.5, 10.5, 29.0], "elements": "O O O O O Si Si O Si Si Si O Si Si O O O Si O Si Si O O Si Si Si O O O O O Si O O O O O O O O Si O O O Si O O O O O O O O Si O O O Si Si O Si Si Si O Si O Si O O O O O Hf O O O Hf O Hf O O O O O O O Hf O O O Hf Hf O O O O Hf O O O O O O Hf Hf O Hf O Hf O O Hf O O Hf Hf O O Hf O Hf O Hf O Hf O Hf O O Hf O Hf O O Hf O O O O O O O Hf Hf O O Ge O Ge O Nb O O O Ge O O O Ge O O Ge O O Ge O Nb O O", "tags": "1010110000001111001011010011000100110011101000010101110010110100101101102112222212121122122122212121111111122221112221122112111222121212212112111111111111111111111111111", "positions_angstrom": [[2.385, 6.633, 12.292], [6.463, 9.793, 5.107], [5.081, 7.955, 11.197], [7.145, 3.904, 5.488], [4.808, 5.566, 11.763], [9.311, 0.82, 8.864], [5.062, 9.721, 5.945], [4.737, 3.018, 6.031], [2.286, 0.317, 6.025], [1.471, 7.931, 7.294], [6.609, 5.971, 8.38], [3.157, 4.156, 7.761], [3.189, 5.36, 11.691], [8.886, 6.05, 11.273], [1.086, 8.068, 8.867], [3.261, 1.494, 13.212], [5.326, 6.929, 8.006], [5.747, 4.28, 6.223], [4.34, 1.291, 18.129], [3.699, 2.698, 7.221], [0.052, 8.545, 10.025], [4.65, 2.415, 11.124], [3.79, 0.089, 5.389], [4.142, 2.754, 12.628], [8.681, 3.822, 6.056], [6.807, 9.943, 8.374], [9.815, 9.954, 9.632], [9.512, 7.417, 18.196], [4.597, 8.189, 5.835], [6.177, 4.528, 7.774], [0.676, 4.201, 8.4], [3.886, 1.68, 9.89], [8.748, 3.639, 7.676], [8.982, 10.395, 5.168], [9.616, 5.516, 12.653], [6.602, 5.951, 9.934], [1.889, 9.407, 6.736], [8.011, 6.479, 7.659], [9.72, 2.228, 9.605], [7.688, 0.788, 8.729], [2.17, 3.989, 9.071], [4.516, 2.015, 8.44], [5.435, 2.918, 13.582], [9.978, 0.842, 7.384], [9.97, 1.032, 5.768], [5.452, 10.163, 7.484], [8.366, 7.775, 5.345], [2.42, 2.479, 9.749], [2.732, 6.909, 7.041], [1.019, 8.793, 11.278], [0.962, 0.732, 5.16], [4.062, 0.055, 10.192], [3.068, 3.986, 12.557], [2.758, 5.072, 16.306], [9.45, 2.54, 5.409], [2.49, 1.681, 6.898], [3.043, 9.203, 12.706], [7.912, 9.303, 5.686], [5.201, 9.571, 10.909], [6.432, 9.418, 9.838], [9.066, 6.73, 6.4], [5.962, 6.585, 11.277], [4.341, 6.862, 6.696], [4.889, 5.607, 5.791], [1.817, 8.15, 12.508], [9.337, 5.275, 5.718], [9.678, 3.758, 9.008], [5.44, 10.198, 12.4], [0.046, 7.358, 6.73], [2.575, 5.092, 10.199], [9.119, 4.806, 10.165], [7.828, 9.237, 7.32], [9.564, 9.418, 22.353], [10.007, 3.979, 18.407], [6.921, 2.268, 19.287], [0.176, 0.668, 22.074], [6.895, 7.668, 23.444], [5.744, 2.418, 23.883], [4.304, 2.416, 22.364], [2.936, 9.409, 23.826], [1.742, 2.386, 19.426], [0.492, 5.918, 23.889], [0.443, 3.359, 14.082], [5.744, 5.921, 23.883], [8.404, 9.754, 17.779], [9.249, 2.334, 20.283], [6.896, 4.168, 23.449], [2.934, 5.913, 23.837], [3.898, 8.031, 18.267], [0.177, 4.166, 22.077], [9.561, 2.418, 22.356], [2.568, 7.495, 19.859], [2.898, 0.666, 21.878], [5.424, 4.166, 22.067], [2.935, 2.408, 23.842], [6.14, 4.847, 15.601], [9.562, 5.918, 22.352], [4.146, 2.496, 20.262], [0.492, 2.415, 23.893], [7.258, 4.883, 18.322], [2.958, 3.815, 15.371], [2.083, 4.627, 17.751], [0.677, 8.896, 16.288], [5.934, 5.906, 17.242], [0.257, 5.864, 17.668], [10.078, 0.865, 18.488], [0.215, 9.343, 18.302], [5.425, 7.664, 22.058], [4.307, 5.914, 22.363], [2.902, 7.654, 21.878], [8.183, 2.422, 23.821], [8.176, 7.741, 19.684], [6.849, 7.415, 16.295], [6.312, 7.349, 18.936], [1.644, 7.663, 23.463], [1.642, 4.163, 23.469], [8.152, 4.168, 21.864], [4.189, 9.534, 20.178], [7.394, 9.234, 16.108], [8.152, 0.672, 21.864], [6.892, 0.669, 23.447], [9.004, 5.925, 20.26], [2.74, 0.477, 19.572], [8.183, 9.419, 23.814], [2.895, 4.346, 19.698], [1.421, 7.553, 18.176], [8.262, 0.568, 19.631], [2.899, 4.156, 21.885], [0.493, 9.416, 23.89], [4.309, 9.414, 22.355], [1.444, 5.775, 19.873], [1.644, 0.664, 23.465], [3.684, 8.836, 15.1], [0.18, 7.669, 22.069], [8.352, 4.09, 19.708], [5.744, 9.418, 23.877], [8.184, 5.922, 23.816], [9.398, 9.375, 20.17], [8.154, 7.666, 21.862], [5.716, 9.813, 17.429], [6.823, 9.586, 19.912], [5.422, 0.668, 22.062], [1.846, 2.096, 14.965], [2.684, 8.031, 16.581], [8.056, 3.317, 14.402], [3.952, 6.169, 16.523], [5.405, 8.912, 18.976], [6.103, 2.182, 16.38], [0.102, 9.446, 14.72], [8.871, 9.402, 14.792], [9.548, 4.476, 14.281], [4.639, 4.175, 18.34], [0.808, 8.136, 13.767], [1.514, 9.36, 20.048], [6.378, 3.283, 14.997], [7.435, 6.524, 12.011], [9.708, 5.315, 15.913], [5.864, 10.363, 15.054], [5.03, 0.742, 16.508], [9.501, 7.368, 10.515], [3.986, 5.971, 20.255], [5.262, 2.635, 18.859], [3.572, 0.903, 15.534], [2.128, 10.221, 17.852], [0.396, 2.419, 18.286], [0.899, 2.288, 16.646], [4.144, 10.222, 13.856], [1.614, 6.252, 15.987], [0.868, 0.448, 14.35]]}, "structure_after_r2SCAN": {"cell_angstrom": [10.5, 10.5, 29.0], "elements": "O O O O O Si Si O Si Si Si O Si Si O O O Si O Si Si O O Si Si Si O O O O O Si O O O O O O O O Si O O O Si O O O O O O O O Si O O O Si Si O Si Si Si O Si O Si O O O O O Hf O O O Hf O Hf O O O O O O O Hf O O O Hf Hf O O O O Hf O O O O O O Hf Hf O Hf O Hf O O Hf O O Hf Hf O O Hf O Hf O Hf O Hf O Hf O O Hf O Hf O O Hf O O O O O O O Hf Hf O O Ge O Ge O Nb O O O Ge O O O Ge O O Ge O O Ge O Nb O O", "tags": "1010110000001111001011010011000100110011101000010101110010110100101101102112222212121122122122212121111111122221112221122112111222121212212112111111111111111111111111111", "positions_angstrom": [[2.504, 6.699, 12.225], [6.463, 9.793, 5.107], [5.174, 7.982, 11.264], [7.145, 3.904, 5.488], [4.882, 5.563, 11.688], [9.316, 0.82, 8.865], [5.062, 9.721, 5.945], [4.737, 3.018, 6.031], [2.286, 0.317, 6.025], [1.471, 7.931, 7.294], [6.609, 5.971, 8.38], [3.157, 4.156, 7.761], [3.26, 5.39, 11.65], [8.957, 6.062, 11.272], [1.11, 8.075, 8.865], [3.386, 1.548, 13.168], [5.326, 6.929, 8.006], [5.747, 4.28, 6.223], [4.51, 1.328, 18.066], [3.699, 2.698, 7.221], [0.101, 8.571, 10.032], [4.714, 2.476, 11.076], [3.79, 0.089, 5.389], [4.249, 2.819, 12.59], [8.681, 3.822, 6.056], [6.807, 9.943, 8.374], [9.839, 9.962, 9.631], [9.676, 7.459, 18.147], [4.597, 8.189, 5.835], [6.177, 4.528, 7.774], [0.676, 4.201, 8.4], [3.909, 1.697, 9.898], [8.748, 3.639, 7.676], [8.982, 10.395, 5.168], [9.727, 5.541, 12.63], [6.687, 6.026, 9.927], [1.889, 9.407, 6.736], [8.011, 6.479, 7.659], [9.721, 2.23, 9.604], [7.692, 0.786, 8.736], [2.173, 3.986, 9.069], [4.516, 2.015, 8.44], [5.564, 2.982, 13.513], [9.978, 0.842, 7.384], [9.97, 1.032, 5.768], [5.452, 10.163, 7.484], [8.366, 7.775, 5.345], [2.434, 2.48, 9.756], [2.732, 6.909, 7.041], [1.103, 8.854, 11.25], [0.962, 0.732, 5.16], [4.103, 0.076, 10.216], [3.155, 4.034, 12.546], [2.923, 5.111, 16.247], [9.45, 2.54, 5.409], [2.49, 1.681, 6.898], [3.176, 9.272, 12.638], [7.912, 9.303, 5.686], [5.253, 9.593, 10.922], [6.449, 9.402, 9.827], [9.066, 6.73, 6.4], [6.044, 6.608, 11.287], [4.341, 6.862, 6.696], [4.889, 5.607, 5.791], [1.952, 8.216, 12.452], [9.337, 5.275, 5.718], [9.682, 3.758, 9.005], [5.573, 10.275, 12.37], [0.046, 7.358, 6.73], [2.594, 5.093, 10.186], [9.149, 4.819, 10.159], [7.828, 9.237, 7.32], [9.698, 9.461, 22.29], [10.172, 4.024, 18.354], [7.068, 2.316, 19.225], [0.311, 0.711, 22.011], [7.03, 7.711, 23.381], [5.878, 2.461, 23.82], [4.439, 2.459, 22.301], [3.07, 9.452, 23.763], [1.891, 2.434, 19.377], [0.626, 5.961, 23.826], [0.597, 3.401, 14.023], [5.879, 5.964, 23.82], [8.561, 9.79, 17.706], [9.402, 2.377, 20.215], [7.03, 4.212, 23.386], [3.069, 5.956, 23.774], [4.057, 8.086, 18.197], [0.312, 4.209, 22.014], [9.696, 2.461, 22.293], [2.726, 7.547, 19.791], [3.033, 0.709, 21.815], [5.559, 4.209, 22.004], [3.07, 2.452, 23.779], [6.303, 4.882, 15.537], [9.697, 5.961, 22.289], [4.301, 2.54, 20.199], [0.627, 2.458, 23.83], [7.427, 4.933, 18.243], [3.143, 3.847, 15.323], [2.247, 4.68, 17.692], [0.834, 8.938, 16.233], [6.111, 5.958, 17.166], [0.417, 5.914, 17.605], [10.212, 0.919, 18.406], [0.369, 9.395, 18.234], [5.56, 7.707, 21.995], [4.441, 5.957, 22.3], [3.036, 7.697, 21.815], [8.317, 2.465, 23.758], [8.329, 7.784, 19.622], [7.027, 7.46, 16.212], [6.47, 7.393, 18.867], [1.778, 7.706, 23.4], [1.777, 4.206, 23.406], [8.286, 4.211, 21.801], [4.345, 9.577, 20.112], [7.557, 9.281, 16.034], [8.286, 0.715, 21.801], [7.027, 0.712, 23.384], [9.152, 5.964, 20.196], [2.899, 0.527, 19.518], [8.318, 9.462, 23.751], [3.037, 4.392, 19.632], [1.587, 7.605, 18.106], [8.41, 0.614, 19.56], [3.034, 4.199, 21.822], [0.628, 9.459, 23.827], [4.443, 9.457, 22.292], [1.593, 5.826, 19.805], [1.779, 0.707, 23.402], [3.819, 8.909, 15.054], [0.314, 7.712, 22.006], [8.505, 4.134, 19.637], [5.879, 9.461, 23.814], [8.318, 5.965, 23.753], [9.538, 9.421, 20.103], [8.288, 7.709, 21.798], [5.878, 9.853, 17.356], [6.975, 9.631, 19.843], [5.557, 0.711, 21.999], [1.991, 2.155, 14.915], [2.842, 8.05, 16.511], [8.204, 3.326, 14.347], [4.116, 6.212, 16.456], [5.563, 8.958, 18.904], [6.278, 2.211, 16.305], [0.264, 9.49, 14.666], [9.038, 9.457, 14.724], [9.687, 4.492, 14.242], [4.805, 4.228, 18.281], [0.972, 8.176, 13.731], [1.666, 9.412, 19.985], [6.524, 3.314, 14.927], [7.507, 6.507, 12.031], [9.857, 5.334, 15.862], [6.012, 10.402, 14.978], [5.197, 0.783, 16.45], [9.57, 7.391, 10.54], [4.129, 6.018, 20.183], [5.412, 2.682, 18.796], [3.741, 0.968, 15.48], [2.261, 10.31, 17.801], [0.549, 2.463, 18.231], [1.072, 2.356, 16.596], [4.277, 10.289, 13.82], [1.767, 6.277, 15.917], [1.047, 0.483, 14.309]]}, "run_times": ["melt and quench of 2 cells with the learned potential PET-MAD, 64 runs (169 atoms): 3,325 to 6,371 s each on 4 vCPUs (AMD EPYC, Intel Xeon).", "r²SCAN relaxation, 128 runs (169 atoms): 109 to 1,990 s each on 16 vCPUs (AMD EPYC, Intel Xeon).", "HSE06 single point, 4 runs (169 atoms): 419 to 728 s each on 16 vCPUs (AMD EPYC, Intel Xeon)."]}